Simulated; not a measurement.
{"formula": "CaNi(CO3)2", "space_group": "R-3", "property": "relaxed structure and formation energy", "method": {"name": "r²SCAN+U (U = 2.4 eV on Ni)", "program": "dft", "known_error": "On oxides and halides with a U in our tests, it missed measured formation enthalpies by 0.03 eV per atom and volumes by 1% on average. Its competing phases and elements may have used one too. Put on one zero, their energies agreed within 0.13 meV per atom in nine of ten, but about one magnetic run in fifty ended in another state."}, "notes": ["A learned potential took the relaxation's first steps, and DFT finished it. No distortion of lower symmetry was looked for, except any that an order of spins or orbitals brings, so the crystal may be unstable against one.", "The hull is built from a list of measured and predicted phases of these elements, in the same method. Most of those were relaxed by a learned potential and then loosely by DFT, which in a few left the potential's cell as it was.", "The energies of the metals with a U, and of O₂, F₂ and Cl₂, each have a shift that is fitted to measured formation enthalpies.", "Our list of phases has no other structure of this formula, so none was compared.", "In our tests on oxides of divalent Mn or Ni, the gap in r²SCAN with a U was mostly too narrow, by up to 1.8 eV.", "r²SCAN+U can choose the wrong magnetic order, or give one to a crystal that really has none."], "caution": "Some of these results are doubtful; see the notes after them.", "values": {"formation_energy_eV_per_atom": -2.012, "energy_above_hull_meV_per_atom": 3, "band_gap_eV": 3.92, "gap_is_direct": false, "least_direct_gap_eV": 4.43, "density_g_per_cm3": 3.45, "volume_Å3_per_atom": 10.52, "magnetic_order": "ferromagnetic", "kind_of_order_is_decided_in_this_method": false, "net_moment_μB_per_formula_unit": 2.0, "dimensions_of_bonding": 3, "is_polar": false, "nearest_neighbours_Å": {"C–O": 1.29, "Ni–O": 2.07, "Ca–O": 2.36}, "neighbours": {"Ca": "6 O at 2.36 Å [CaO₆ octahedron, angles 87 to 93°]", "Ni": "6 O at 2.07 Å [NiO₆ octahedron]", "C": "3 O at 1.29 Å", "O": "1 C at 1.29 Å, 1 Ni at 2.07 Å (C–O–Ni 126°) and 1 Ca at 2.36 Å"}, "shortest_distances_of_other_pairs_Å": {"Ca–Ni": 3.83}, "lowest_mixture_of_other_formulas": [{"formula": "CaCO3", "space_group": "R-3c", "share_of_atoms": 0.5, "formation_energy_eV_per_atom": -2.522, "structure_is_from": "the Materials Project"}, {"formula": "NiCO3", "space_group": "R-3c", "share_of_atoms": 0.5, "formation_energy_eV_per_atom": -1.506, "structure_is_from": "the Materials Project"}], "energy_above_that_mixture_meV_per_atom": 3}, "structure": {"cell": {"a": 4.787, "c": 15.904}, "sites": [["Ca", "3a", 0, 0, 0], ["Ni", "3b", 0, 0, 0.5], ["C", "6c", 0, 0, 0.2412], ["O", "18f", 0.0294, 0.282, 0.2428]], "relaxed_in": "r²SCAN+U (U = 2.4 eV on Ni)", "before_relaxation": {"source": "a calculated one from the Alexandria database", "space_group": "R-3", "cell": {"a": 4.84, "c": 16.085}, "sites": [["Ca", "3a", 0, 0, 0], ["Ni", "3b", 0, 0, 0.5], ["C", "6c", 0, 0, 0.2414], ["O", "18f", 0.0293, 0.2816, 0.243]]}}, "notes_on_the_results": {"notes": ["The lowest orders that were compared lie within 1 meV per magnetic atom of each other, so in this method the crystal would order only below about 10 K, if at all, unless other pairs of spins couple more strongly.", "Through its 6 O, Ca shares corners with 6 Ni and 6 C. Through its 6 O, Ni shares corners with 6 Ca and 6 C. Through its 3 O, C shares corners with 3 Ca and 3 Ni.", "The formation energy is relative to fcc Ca, Ni's fitted energy, graphite and O₂'s fitted energy.", "The relaxed crystal is itself among the listed phases, one from Alexandria.", "The magnetic order is undecided, since the lowest states are too close to rank with confidence.", "The gap depends on the order: in r²SCAN+U and on the same k-points, another state, with opposed spins and no net moment, has a gap that is 0.10 eV wider.", "Occupations of the d shells' natural orbitals, out of 1 for each spin, with U = 2.4 eV on Ni: Ni, majority 1.00 × 3, 0.99 × 2 and minority 1.00 × 3, 0.12 × 2.", "The band gap runs from the top of the valence bands at the zone-boundary point k = (0.5, 0, 0.5) in the majority spin to the bottom of the conduction bands at the zone-boundary point k = (0, 0.5, 1) in the other. The least direct gap within one spin lies at a point near k = (0.12, 0.42, 0.82). Here k is in the reciprocal axes of the conventional cell."]}, "run_times": {"relaxation_and_ground_state": ["The learned potential PET-OMat, first guess at the structure, which DFT may not use (10 atoms): 8 s on 4 vCPUs (AMD EPYC).", "r²SCAN+U single point, 9 runs: from 4 s (20 atoms, 32 k-points, spin-polarised, light settings) to 37 s (10 atoms, 8×8×8 k-mesh, spin-polarised) on 4 vCPUs, summing to 2.2 min.", "r²SCAN+U single point (20 atoms, 256 k-points, spin-polarised): 7 s on 16 vCPUs (AMD EPYC).", "r²SCAN+U relaxation (10 atoms, 98 k-points, spin-polarised, 6 steps): 7 s on 4 vCPUs (AMD EPYC 9R45).", "r²SCAN+U single point with band energies (10 atoms, 8×8×8 k-mesh, bands at 139 k-points, spin-polarised): 3 s on one H100 GPU.", "r²SCAN+U single point with band energies (10 atoms, 8×8×8 k-mesh, bands at 76 k-points, spin-polarised): 22 s on 4 vCPUs (Intel Xeon 6975P-C).", "r²SCAN+U single point with band energies (10 atoms, 8×8×8 k-mesh, bands at 76 k-points, spin-polarised): 7 s on 16 vCPUs (Intel Xeon 6975P-C).", "Together these used 15 vCPU-minutes and 3 s of an H100."]}}